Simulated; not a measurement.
{"formula": "BaLa2Cr2O7", "space_group": "I4/mmm", "property": "electronic permittivity and Born charges", "method": {"name": "HSE06 perturbation theory, with the ions held, on the structure from r²SCAN+U (U = 1 eV on Cr), in its magnetic order and averaged over that order's domains", "program": "dft", "known_error": "In our tests of HSE06 on 15 magnetic insulators, beside four in which it gave no value or didn't finish, the electronic permittivity was typically 6% from the measured one, and no crystal's mean error was much over 10%, except in two compounds of Eu, whose values were 20 and 51% too high."}, "notes": ["The indices and the reflectance, at normal incidence, hold well below the gap and above the vibrations, and the polarisability is by Clausius and Mossotti's relation. A single permittivity is a mean over directions, and the single index and the reflectance follow from the mean electronic permittivity. The principal indices are listed lowest first, and the birefringence is their spread.", "Tensors have x along a and y in the plane of a and b, and a Born tensor is that of the atom at its site's listed position, with a row for each direction of the field. An element's sites are numbered in the structure's order.", "The structure's stability wasn't tested in HSE06.", "The remaining notes are on the crystal's structure and ground state.", "In our tests on oxides, the gap in r²SCAN with a U missed measured ones by 0.5 eV on average, and was about as often too wide as too narrow.", "r²SCAN+U can choose the wrong magnetic order, or give one to a crystal that really has none."], "values": {"electronic_permittivity": 4.71, "refractive_index": 2.17, "principal_refractive_indices": [2.155, 2.155, 2.201], "birefringence": 0.046, "reflectance_below_the_gap": 0.136, "electronic_polarisability_Å3_per_formula_unit": 20.8, "electronic_permittivity_tensor": [[4.65, 0, 0], [0, 4.65, 0], [0, 0, 4.85]], "born_charges_e": [{"site": "Ba", "mean": 2.9, "tensor": [[2.92, 0, 0], [0, 2.92, 0], [0, 0, 2.88]]}, {"site": "La", "mean": 4.06, "tensor": [[3.93, 0, 0], [0, 3.93, 0], [0, 0, 4.3]]}, {"site": "Cr", "mean": 3.52, "tensor": [[3.52, 0, 0], [0, 3.52, 0], [0, 0, 3.54]]}, {"site": "O1", "mean": -2.59, "tensor": [[-1.9, 0, 0], [0, -1.9, 0], [0, 0, -3.97]]}, {"site": "O2", "mean": -2.61, "tensor": [[-2.15, 0, 0], [0, -2.15, 0], [0, 0, -3.53]]}, {"site": "O3", "mean": -2.56, "tensor": [[-3.54, 0, 0], [0, -2.27, 0], [0, 0, -1.88]]}]}, "structure": {"cell": {"a": 3.937, "c": 20.3}, "sites": [["Ba", "2a", 0, 0, 0], ["La", "4e", 0, 0, 0.1809], ["Cr", "4e", 0, 0, 0.402], ["O", "2b", 0, 0, 0.5], ["O", "4e", 0, 0, 0.298], ["O", "8g", 0, 0.5, 0.1053]], "relaxed_in": "r²SCAN+U (U = 1 eV on Cr)", "starting_structure": "a guess, made by putting other elements into another crystal's structure, and relaxing or resizing it with learned potentials"}, "ground_state": {"method": "r²SCAN+U", "program": "dft", "energy_above_hull_meV_per_atom": 0, "magnetic_order": "antiferromagnetic"}, "run_times": {"this_property": ["HSE06 single point (24 atoms, 20 k-points, spin-polarised): 50 s on 16 vCPUs (AMD EPYC).", "HSE06 DFPT permittivity and Born charges with their ground state (24 atoms, 20 k-points, further k-points of its own for the field's response, spin-polarised): 4.1 min on 32 vCPUs (AMD EPYC).", "Together these used 2.4 vCPU-hours."]}}